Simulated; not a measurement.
{"formula": "MgV2O6", "space_group": "C2/c", "property": "quasiparticle band gap", "method": {"name": "G₀W₀ from r²SCAN with the DFT code's correction for the incomplete basis, without phonons or spin–orbit coupling", "program": "The DFT code, with the basis correction from", "known_error": "In our tests on 28 compounds of Ti, V or Cr, G₀W₀ from r²SCAN with the basis correction and the self-energy's diagonal alone missed 9 measured band gaps by 0.3 eV on average (by 6% in the median) and by 0.9 at worst, and was too wide in 7 and too narrow in 2. It lay from 0.27 eV below to 2.61 eV above the 19 measured optical gaps, which excitons can lower, and differed from them by 32% in the median. Spin–orbit coupling was included in 24 of those tests."}, "notes": ["Excitons absorb light below this gap: by some tens of meV in a covalent semiconductor, by up to several tenths of an eV in an oxide, and by 1 to 4 eV where molecular ions or separate groups, such as NO₂⁻ or VO₄³⁻, hold them.", "Coordinates of k are in the reciprocal axes of the conventional cell."], "values": {"band_gap_eV": 4.99, "gap_type": "indirect, but nearly direct", "valence_top_at": "Γ", "conduction_bottom_at": "near k = (0.14, 0, 0.43)", "least_direct_gap_eV": 5.05, "least_direct_gap_at": "near k = (0.19, 0.02, −0.4)", "numerical_error_eV": 0.25, "quasiparticle_weight_at_valence_top": 0.73, "quasiparticle_weight_at_conduction_bottom": 0.74, "gap_between_the_same_states_in_r²SCAN_eV": 3.24, "gap_between_the_same_states_with_bare_exchange_eV": 15.3}, "structure": {"cell": {"a": 10.004, "b": 8.972, "c": 5.789, "beta": 110.86}, "sites": [["Mg", "4e", 0, 0.0859, 0.25], ["V", "8f", 0.2037, 0.4102, 0.2461], ["O", "8f", 0.117, 0.0781, 0.6381], ["O", "8f", 0.1387, 0.4915, 0.9492], ["O", "8f", 0.1484, 0.2371, 0.2272]], "relaxed_in": "r²SCAN", "starting_structure": "a guess, made by putting other elements into another crystal's structure, and relaxing or resizing it with learned potentials"}, "ground_state": {"method": "r²SCAN", "program": "dft", "energy_above_hull_meV_per_atom": 0, "band_gap_eV": 3.24, "magnetic_order": "none"}, "notes_on_the_results": {"notes": ["Other k-points, in another valley or along a flat band, lie so near an edge in energy that whether the gap is direct is too close to tell. Taken at face value, the valence band is 0.04 eV lower at a point near k = (0.22, 0, −0.39) than at Γ, and the conduction band is 0.01 eV higher at a point near k = (1, 0, −0.29) than at a point near k = (0.14, 0, 0.43).", "On 32 k-points, with the screening and the empty bands cut off at 100 eV, G₀W₀'s gap is an unconverged 5.29 eV between the final edge states. Extrapolating the mesh, from 16 and 32 points, changes that by 0.00 eV. The DFT code's own correction for the incomplete basis, taken from two further runs on that finer mesh, one without it and one with it and with the program's own choice of bands and screening cutoff, changes it by −0.30 eV. The numerical error is about ±0.25 eV, mostly from the basis. The basis's share of that error isn't measured for this crystal, but is taken as 40% of the correction, and at least 0.25 eV.", "The compact d levels of V converge very slowly with the basis in GW, so where they form a band edge, the gap rests on the DFT code's correction for that basis, and may be off by a few tenths of an eV. Its accuracy isn't established for V, where the error may be larger.", "As is usual, this G₀W₀ takes only the self-energy's diagonal, and linearises the quasiparticle equation. The weights Z are from the runs without the basis correction.", "The DFT code gives the quasiparticle levels and their correction for the basis, and our own scripts extrapolate them in k-points and interpolate them onto a denser mesh of k-points."]}, "run_times": {"this_property": ["G₀W₀@r²SCAN quasiparticle energies with their ground state (18 atoms, 16 k-points, 623 bands, 100 eV screening cutoff): 57 s on 4 vCPUs (AMD EPYC).", "G₀W₀@r²SCAN quasiparticle energies with their ground state (18 atoms, 32 k-points, 623 bands, 100 eV screening cutoff): 44 s on 16 vCPUs (AMD EPYC).", "r²SCAN single point with band energies (18 atoms, 36 k-points, bands at 9 k-points): 8 s on 4 vCPUs (AMD EPYC).", "G₀W₀@r²SCAN quasiparticle energies without the basis correction, with their ground state (18 atoms, 32 k-points, 623 bands, 100 eV screening cutoff): 94 s on 4 vCPUs (Intel Xeon).", "G₀W₀@r²SCAN quasiparticle energies with the basis correction, with their ground state (18 atoms, 32 k-points, 428 bands, 100 eV screening cutoff): 92 s on 4 vCPUs (Intel Xeon).", "Together these used 28 vCPU-minutes."]}}